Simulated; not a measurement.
{"defect": "a vacancy of O", "place": "3.1 Å into the amorphous SiO₂ from interface 1, β-Ga₂O₃(010) under amorphous SiO₂", "stack": "amorphous SiO₂ on β-Ga₂O₃(010)", "series": ["the O vacancy in a stack of amorphous SiO₂ on β-Ga₂O₃(010), by its depth at interface 1, β-Ga₂O₃(010) under amorphous SiO₂"], "model": "The clean cell has 280 atoms and is 12.2 × 11.6 Å in the plane. It repeats 12 Å of β-Ga₂O₃ and 13 Å of amorphous SiO₂, with no vacuum. The periodic stack has 12 Å of β-Ga₂O₃(010), at its own lattice, and 13 Å of amorphous SiO₂, with two abrupt interfaces and no hydrogen. The glass was melted and quenched between the crystal's faces, with springs to keep the crystal whole, on the learned potential NEP89, and then annealed on the learned potential PET-MAD, while a restraint kept the layers from polarising along the normal. This one was chosen from 10 that r²SCAN relaxed, by their energies, gaps, built-in fields and odd coordinations. r²SCAN aged it by keeping whichever of 350 local disturbances lowered it, and relaxed its atoms and its period. In r²SCAN the clean stack has filled states on the interfaces' O up to 0.9 eV over the crystal's valence edge, which can take a hole from a defect. It is one model of many possible local structures.", "method": "Plane-wave PAW DFT in our DFT code, with waves that fade out about a cutoff of 510 eV and end at 561, the one k-point (¼, ¼, ¼) and 0.01 eV of Gaussian smearing. The meta-GGA r²SCAN and the screened hybrid HSE06 each relaxed all the atoms, at a fixed lattice. The learned potential PET-MAD, which knows no charge, relaxed 48 starts near this site and proposed 14 forms. Rough neutral single points, and then the relaxed states' orbitals, suggested which charges could be stable with the Fermi level between about -0.4 and 5.8 eV on HSE06's scale below. No charge past ±4 was tried, nor past ±2 in a cell that differs from the clean one only by an O atom or an added H. r²SCAN relaxed the likeliest forms, and some that were built by rule, with the charge +2, +1 or 0. In each charge that it held, it also relaxed any new form among the lowest two that another learned potential found from those forms and 32 or more distortions. That search had two rounds, whose starts and forms are counted together, repeats included. The second had more and other distortions, and handed up to twice as many forms to r²SCAN. HSE06 relaxed the lowest of them and further starts, with the charge +2, +1 or 0. Each charge's lowest state was then solved again, in every functional, with a free spin and a search for lower electronic states. A charge counts only if it stays at the defect. Its periodic images are removed by this study's own solution of Komsa and Pasquarello's model, with a Gaussian charge and a fitted dipole between layers of calculated permittivity, lined up at the far atoms. As a check, HSE06 relaxed each state again in a cell of twice the area, without that search. A layer's band edges are calculated apart, in the same functional on a k-mesh, and lined up by the potential at its inner atoms. They are the bulk material's, and lack a thin layer's confinement, though a monolayer's are those of the lone sheet. A crystal's have r²SCAN's shift from spin–orbit coupling, which nothing else has, and a glass's lie in the tails of its bands. No energy has vibrations or temperature.", "known_errors": "Against 10 measured levels of dangling bonds at Si and SiC under SiO₂, HSE06 was 0.58 eV off on average (28% of the gap). That failed our check, as it did no better between like cases than predicting no change. On Si its +1/0 levels were on average 0.31 eV too low (28%), and its 0/−1 levels 0.13 eV too high (12%). On SiC those of a C adatom over a second-layer C, which may not be the measured centre, were 2.01 eV too high (62%). Against 46 measured levels of main-group defects in bulk crystals, placed in the middle of such stacks' channels, HSE06 gave a value for 43, and was 0.13 eV off on average (7% of the gap). That missed our marks, but beat predicting no change between like cases. Against 24 measured levels of transition metals placed likewise, HSE06 was 0.18 eV off on average (13% of the gap). That passed our check. Against 9 measured levels in insulators, which are less surely assigned, HSE06 gave a value for 7, and was 0.54 eV off on average (8% of the insulator's calculated gap), mostly too low. That missed our marks, but beat predicting no change between like cases. Against 36 measured valence offsets at insulators, HSE06 was 0.73 eV off on average (36% of their size), mostly too low. That missed our marks, but beat predicting no change between like cases. HSE06's isotropic hyperfine couplings were a median of 22% from 9 measured ones. That missed our marks, but beat predicting no change between like cases. This stack's HSE06 barrier for holes from β-Ga₂O₃ into amorphous SiO₂, as a mean over its interfaces, is 0.86 eV (86%) under the median of 3 laboratories' measurements, which span 0.8 eV. A 4×4 k-mesh moved r²SCAN's formation energies of seven defects by up to 0.03 eV (about 1%) in a stack on Si that is 12 Å wide, and a Si vacancy's by 0.18 eV (about 5%) in one of 11 Å. The search for forms had one round unless the method says two, and it can miss a lower one, above all in a glass. After one round, a harder search put some charge over 0.1 eV lower in r²SCAN in 18 of 70 random defects, by 0.55 eV on average (19% of those formation energies) and up to 1.3. After two, a third round did so in 8 of 50 others, by 0.47 eV on average (23% of those formation energies) and up to 1.0. A state with fewer than two unpaired electrons had our DFT code's light search for lower electronic states, and its standard one lowered none of 180 such states. In 139 defects, VASP's r²SCAN levels on the same structures differed by 0.02 eV on average (0.8% of the first layer's HSE06 gap).", "notes": ["In r²SCAN charge +2 lies 0.79 eV lower, by its relaxation alone, once the defect has moved to a site nearby, which isn't counted here.", "In r²SCAN charge +1 lies 1.13 eV lower, by its relaxation alone, once the defect has moved to a site nearby, which isn't counted here.", "The defect may have further levels in its own layer's wider gap, since a charge whose orbital lies in the bands of β-Ga₂O₃ can't be kept on it here."], "conventions": "Edges, levels and orbitals count from each functional's own valence edge of β-Ga₂O₃, where that layer comes nearest to the defect. A formation energy has the Fermi level there, and exchanges atoms with O₂ molecules. Atoms keep their numbers in the clean stack. The near atoms' places count from the defect's centre, with z across the layers. Each is at its periodic image nearest that, so a bond may cross the cell's edge. An IAO charge is an atom's charge in our DFT code's intrinsic atomic orbitals. A distortion includes any shift of whole layers against each other, which so small a cell can exaggerate.", "the_site_in_the_clean_stack_in_HSE06": {"atoms": [{"atom": "O248", "bonds_angstrom": ["Si 1.596", "Si 1.609"], "bond_angles_degrees": [129.0], "iao_charge": -0.91}], "distances_between_its_neighbours_angstrom": [2.89]}, "band_edges_eV": {"HSE06": {"β-Ga₂O₃": {"valence": 0.0, "conduction": 4.19}, "amorphous SiO₂": {"valence": -0.4, "conduction": 7.07}}, "HISS": {"β-Ga₂O₃": {"valence": 0.0, "conduction": 5.35}, "amorphous SiO₂": {"valence": -0.42, "conduction": 8.12}}, "TASK": {"β-Ga₂O₃": {"valence": 0.0, "conduction": 4.22}, "amorphous SiO₂": {"valence": -0.48, "conduction": 8.02}}, "r²SCAN": {"β-Ga₂O₃": {"valence": 0.0, "conduction": 3.02}, "amorphous SiO₂": {"valence": -0.41, "conduction": 5.95}}, "G₀W₀ from HSE06, in the bulk crystal, on HSE06's scale, with no like correction to the defect's levels": {"known_error": "G₀W₀'s edges aren't shown to be better than the hybrids'. It has no vertex terms or vibrations, its gap of Si is 1.41 eV, or 26% over the 1.12 measured at room temperature, and a start from r²SCAN made seven crystals' gaps 6 to 15% narrower.", "β-Ga₂O₃": {"valence": -1.09, "conduction": 4.38}}}, "lowest held charges as the Fermi level rises through the gap of β-Ga₂O₃": {"HSE06": ["+2", "0"], "HISS": ["+2", "0"], "TASK": ["+2", "0"], "r²SCAN": ["+2", "0"]}, "charge_transition_levels": [{"charges": "+2/+1", "eV": {"HSE06": 3.1, "HISS": 3.77, "TASK": 1.96, "r²SCAN": 2.04}, "against β-Ga₂O₃": {"in the gap": ["HSE06", "HISS", "TASK", "r²SCAN"]}, "in_HSE06": {"both_charges_can_be_the_lowest": false, "mass_weighted_distortion_angstrom_root_u": 12.8, "note": "The two charges differ in their bonds, so the distortion and any relaxation energy include that rebonding, which may have a barrier.", "from the edges of β-Ga₂O₃, eV": {"over_valence": 3.1, "under_conduction": 1.09}, "from the edges of amorphous SiO₂, eV": {"over_valence": 3.51, "under_conduction": 3.97}, "eV in a cell of twice the area": 2.98}}, {"charges": "+2/0", "eV": {"HSE06": 2.11, "HISS": 2.75, "TASK": 1.27, "r²SCAN": 1.21}, "against β-Ga₂O₃": {"in the gap": ["HSE06", "HISS", "TASK", "r²SCAN"]}, "in_HSE06": {"both_charges_can_be_the_lowest": true, "mass_weighted_distortion_angstrom_root_u": 14.1, "note": "The two charges differ in their bonds, so the distortion and any relaxation energy include that rebonding, which may have a barrier.", "from the edges of β-Ga₂O₃, eV": {"over_valence": 2.11, "under_conduction": 2.08}, "from the edges of amorphous SiO₂, eV": {"over_valence": 2.52, "under_conduction": 4.95}, "eV in a cell of twice the area": 2.03}}, {"charges": "+1/0", "eV": {"HSE06": 1.13, "HISS": 1.73, "TASK": 0.57, "r²SCAN": 0.38}, "against β-Ga₂O₃": {"in the gap": ["HSE06", "HISS", "TASK", "r²SCAN"]}, "in_HSE06": {"both_charges_can_be_the_lowest": false, "mass_weighted_distortion_angstrom_root_u": 2.5, "from the edges of β-Ga₂O₃, eV": {"over_valence": 1.13, "under_conduction": 3.06}, "from the edges of amorphous SiO₂, eV": {"over_valence": 1.53, "under_conduction": 5.94}, "at the fixed atoms of charge +1": {"vertical_level_eV": 3.2, "relaxation_energy_eV": 2.07}, "eV in a cell of twice the area": 1.09}}], "U = E(q+1) + E(q−1) − 2E(q), in eV, by q": {"+1": {"HSE06": -1.97, "HISS": -2.04, "TASK": -1.39, "r²SCAN": -1.66}}, "charge_states": [{"charge": "+2", "formation_energy_eV": {"HSE06": 0.82, "HISS": -0.01, "r²SCAN": 2.78}, "in_HSE06": {"net_spin_moment_mu_B": 0, "atoms": [{"atom": "Si183", "bonds_angstrom": {"O250": 1.565, "O228": 1.581, "O203": 1.613, "O201": 1.785}, "bond_angles_degrees": [87.3, 102.1, 114.2, 114.4, 115.9, 118.6], "iao_charge": 1.86, "iao_charge_in_the_clean_stack": 1.85}, {"atom": "Si169", "bonds_angstrom": {"O260": 1.575, "O241": 1.613, "O242": 1.616, "O151": 1.775}, "bond_angles_degrees": [105.1, 107.0, 108.1, 110.8, 112.2, 113.3], "iao_charge": 1.8, "iao_charge_in_the_clean_stack": 1.82}, {"atom": "Ga49", "bonds_angstrom": {"O120": 1.74, "O118": 1.756, "O109": 1.79}, "bond_angles_degrees": [108.9, 117.5, 130.2], "iao_charge": 1.2, "iao_charge_in_the_clean_stack": 1.16}, {"atom": "O151", "bonds_angstrom": {"Si170": 1.69, "Si169": 1.775, "Ga62": 2.143}, "bond_angles_degrees": [98.0, 124.5, 131.1], "iao_charge": -0.85, "iao_charge_in_the_clean_stack": -0.8}], "distances_across_the_defect_angstrom": {"Si183–Si169": 4.64}, "new_bonds_angstrom": {"O151–Si169": 1.78, "Si183–O201": 1.78}, "broken_bonds_angstrom": {"Ga49–O151": 3.35}, "largest_move_of_a_host_atom_angstrom": {"within 5 Å": 1.18, "beyond": 0.55}, "included_correction_for_periodic_images_eV": 0.44, "near_atoms_angstrom": {"Si183": [-2.0, 1.18, -0.41], "O203": [-1.47, 1.56, 1.07], "O228": [-2.41, -0.32, -0.7], "O242": [2.28, -0.04, -1.37], "O241": [1.29, -2.39, -0.49], "Si169": [1.58, -1.44, -1.76], "O250": [-1.29, 1.9, -1.6], "O260": [0.28, -1.19, -2.62], "O259": [0.92, -1.4, 3.04], "O214": [-1.63, -1.46, 3.18], "Si167": [-0.33, -0.81, 3.88], "Si180": [-2.74, 2.49, 1.53], "O262": [-0.17, 0.79, 3.93], "Si192": [2.97, 0.81, -2.58], "O201": [-3.56, 1.91, 0.06], "Ga58": [0.11, -0.09, -4.08], "Si178": [-3.82, -1.01, -1.15], "Si161": [1.01, -3.99, -0.57], "O151": [2.7, -2.37, -2.77], "Si170": [3.23, -3.94, -2.43], "O120": [0.44, -1.18, -5.57], "Ga62": [4.38, -1.74, -3.95], "Ga49": [1.34, -2.64, -5.82], "O118": [0.93, -4.31, -5.46], "O109": [2.57, -2.36, -7.1]}}, "change of HSE06's formation energy in a cell of twice the area, eV": 0.12, "higher_forms_without_the_electronic_search": {"r²SCAN": [{"eV_higher": 0.5, "net_spin_moment_mu_B": 0, "new_bonds_angstrom": {"Si183–O201": 1.77}}]}}, {"charge": "+1", "formation_energy_eV": {"HSE06": 3.92, "HISS": 3.77, "r²SCAN": 4.82}, "in_HSE06": {"net_spin_moment_mu_B": 1, "atoms": [{"atom": "Si183", "bonds_angstrom": {"O250": 1.574, "O228": 1.583, "O203": 1.598}, "bond_angles_degrees": [112.5, 114.0, 115.5], "iao_charge": 1.6, "iao_charge_in_the_clean_stack": 1.85}, {"atom": "Si169", "bonds_angstrom": {"O260": 1.565, "O242": 1.602, "O241": 1.606}, "bond_angles_degrees": [113.5, 113.5, 119.5], "iao_charge": 1.6, "iao_charge_in_the_clean_stack": 1.82}], "distances_across_the_defect_angstrom": {"Si183–Si169": 2.76}, "largest_move_of_a_host_atom_angstrom": {"within 5 Å": 0.27, "beyond": 0.21}, "hirshfeld_spins": {"Si183": 0.34, "Si169": 0.28, "O260": 0.11}, "hyperfine_couplings_MHz": [{"atom": "Si183", "isotope": "Si-29", "isotropic": -358.0, "principal_values": [-415.8, -329.2, -329.1]}, {"atom": "Si169", "isotope": "Si-29", "isotropic": -179.3, "principal_values": [-219.5, -159.5, -159.0]}, {"atom": "O260", "isotope": "O-17", "isotropic": -29.3, "principal_values": [-70.2, -9.1, -8.7]}, {"atom": "O228", "isotope": "O-17", "isotropic": -47.9, "principal_values": [-61.3, -41.5, -41.0]}], "localised_orbitals": [{"eV": -0.4, "spin": "up", "filling": 1.0, "share_on_the_near_atoms": 0.41, "largest_shares": {"Si183": 0.12, "O144": 0.11, "Si169": 0.1, "O260": 0.07}}, {"eV": 2.35, "spin": "down", "filling": 0.0, "share_on_the_near_atoms": 0.95, "largest_shares": {"Si183": 0.31, "Si169": 0.28, "O260": 0.11, "O242": 0.05}}, {"eV": 6.6, "spin": "up", "filling": 0.0, "share_on_the_near_atoms": 0.37, "largest_shares": {"Si169": 0.13, "Si183": 0.1, "O241": 0.04, "Ga8": 0.04}}], "included_correction_for_periodic_images_eV": 0.17, "near_atoms_angstrom": {"Si169": [0.84, -0.81, -1.06], "Si183": [-1.31, 0.82, -0.48], "O203": [-1.46, 1.48, 0.97], "O241": [0.95, -2.16, -0.2], "O242": [2.11, 0.16, -1.17], "O228": [-2.42, -0.26, -0.77], "O260": [0.08, -1.0, -2.42], "O250": [-1.05, 1.87, -1.63], "O259": [0.98, -1.29, 3.06], "O214": [-1.57, -1.45, 3.21], "Si161": [0.83, -3.76, -0.61], "Si192": [2.89, 0.77, -2.5], "Si180": [-2.78, 2.42, 1.34], "Si167": [-0.29, -0.76, 3.92], "Ga58": [0.08, -0.13, -4.08], "O262": [-0.16, 0.84, 4.0], "Si178": [-3.84, -0.93, -1.14]}}, "change of HSE06's formation energy in a cell of twice the area, eV": -0.01}, {"charge": "0", "formation_energy_eV": {"HSE06": 5.05, "HISS": 5.5, "r²SCAN": 5.21}, "in_HSE06": {"net_spin_moment_mu_B": 0, "atoms": [{"atom": "Si183", "bonds_angstrom": {"O250": 1.62, "O228": 1.628, "O203": 1.632, "Si169": 2.356}, "bond_angles_degrees": [102.9, 103.6, 105.5, 107.1, 107.4, 128.9], "iao_charge": 1.38, "iao_charge_in_the_clean_stack": 1.85}, {"atom": "Si169", "bonds_angstrom": {"O260": 1.605, "O242": 1.648, "O241": 1.651, "Si183": 2.356}, "bond_angles_degrees": [98.1, 105.6, 106.9, 110.9, 113.5, 119.7], "iao_charge": 1.41, "iao_charge_in_the_clean_stack": 1.82}], "distances_across_the_defect_angstrom": {"Si183–Si169": 2.36}, "new_bonds_angstrom": {"Si169–Si183": 2.36}, "largest_move_of_a_host_atom_angstrom": {"within 5 Å": 0.34, "beyond": 0.23}, "localised_orbitals": [{"eV": 0.49, "spin": "both", "filling": 1.0, "share_on_the_near_atoms": 0.47, "largest_shares": {"Si183": 0.13, "O153": 0.11, "Si169": 0.11, "O260": 0.11}}, {"eV": 0.49, "spin": "both", "filling": 1.0, "share_on_the_near_atoms": 0.42, "largest_shares": {"O153": 0.12, "Si183": 0.11, "O249": 0.1, "Si169": 0.1}}], "included_correction_for_periodic_images_eV": 0.0, "near_atoms_angstrom": {"Si169": [0.67, -0.71, -1.01], "Si183": [-1.14, 0.69, -0.46], "O203": [-1.44, 1.46, 0.95], "O241": [0.89, -2.13, -0.19], "O242": [2.05, 0.16, -1.2], "O228": [-2.45, -0.24, -0.74], "O250": [-1.1, 1.82, -1.63], "O260": [0.18, -1.14, -2.48], "O259": [0.99, -1.29, 3.07], "Si161": [0.81, -3.69, -0.61], "Si180": [-2.73, 2.4, 1.28], "Si192": [2.85, 0.74, -2.49], "O214": [-1.56, -1.46, 3.21], "Si167": [-0.28, -0.77, 3.92], "Ga58": [0.09, -0.21, -4.04], "Si178": [-3.83, -0.91, -1.13], "O262": [-0.16, 0.84, 4.01]}}, "change of HSE06's formation energy in a cell of twice the area, eV": -0.04}], "to_add_to_HSE06's_formation_energies_eV": {"with O from amorphous SiO₂ that is in equilibrium with the element Si": -4.29}, "agreement_of_the_functionals": {"formation_energies_of_one_sign": "2 of 3"}, "run_times": ["r²SCAN relaxation in our DFT code, 16 runs (279 to 280 atoms): 73 to 1,106 s each on 16 vCPUs (AMD EPYC, Intel Xeon).", "search of the defect's forms with the learned potential PET-MAD, 2 runs (279 atoms): 178 to 314 s each on 16 vCPUs (AMD EPYC).", "r²SCAN single point with a search for lower states in our DFT code, 4 runs (279 to 280 atoms): 136 to 220 s each on 16 vCPUs (AMD EPYC).", "r²SCAN rough single points on the proposed forms in our DFT code, 3 runs (279 atoms): 95 to 332 s each on 16 vCPUs (AMD EPYC, Intel Xeon).", "relaxations with a learned potential, and not DFT, 6 runs (279 atoms): 5 to 18 s each on one shared H100.", "HSE06 relaxation in our DFT code, 3 runs (279 to 280 atoms): 402 to 521 s each on 16 vCPUs (AMD EPYC).", "HSE06 single point with a search for lower states in our DFT code, 5 runs (279 to 280 atoms): 707 to 1,906 s each on 32 vCPUs (AMD EPYC, Intel Xeon).", "HSE06 relaxation in our DFT code (279 atoms): 941 s on 32 vCPUs (AMD EPYC 9755).", "HISS single point with a search for lower states in our DFT code, 4 runs (279 to 280 atoms): 731 to 1,079 s each on 32 vCPUs (AMD EPYC).", "TASK single point with a search for lower states in our DFT code, 4 runs (279 to 280 atoms): 152 to 970 s each on 16 vCPUs (AMD EPYC, Intel Xeon, Intel Xeon Platinum 8259CL).", "HSE06 relaxation in our DFT code, 4 runs (559 to 560 atoms): 33 to 115 s each on one H100."]}